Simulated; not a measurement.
{"formula": "Mn5(SO4)(OH)8", "space_group": "P-1", "property": "Bader charges", "method": {"name": "r²SCAN+U (U = 1.7 eV on Mn), with Bader's analysis of the density", "program": "our DFT code", "known_error": "In our tests on over 100 crystals, our DFT code's and VASP's mean charges of an element differed by 0.01 e in the median, and by about 0.3 e at most, in perchlorates, where our DFT code's match a calculation with all the electrons."}, "notes": ["Sites are numbered by element in the order of the structure's list, and are given only where an element's atoms differ by 0.05 e or more.", "A Bader charge is not an oxidation state: in a salt it's usually smaller, and in an alloy it also counts how the atoms share the space.", "Our own script averages the atoms' charges, and gives any maximum of the density on a bond between two like atoms of a non-metal or metalloid to those atoms.", "The remaining notes are on the crystal's structure and ground state.", "In our tests on oxides of divalent Mn or Ni, the gap in r²SCAN with a U was mostly too narrow, by up to 1.8 eV.", "r²SCAN+U can choose the wrong magnetic order, or give one to a crystal that really has none."], "structure": {"cell": {"a": 7.588, "b": 8.543, "c": 8.516, "alpha": 98.41, "beta": 102.28, "gamma": 100.97}, "sites": [["Mn", "2i", 0.0176, 0.1818, 0.064], ["Mn", "2i", 0.0151, 0.5859, 0.19], ["Mn", "2i", 0.0115, 0.3067, 0.4471], ["Mn", "2i", 0.3204, 1.007, 0.3629], ["Mn", "2i", 0.2987, 0.111, 0.7509], ["H", "2i", 0.0448, 0.9399, 0.4513], ["H", "2i", 0.2728, 0.5752, 0.4859], ["H", "2i", 0.2764, 0.4482, 0.0834], ["H", "2i", 0.2763, 0.7808, 0.1227], ["H", "2i", 0.2797, 0.0409, 0.0171], ["H", "2i", 0.2883, 0.2853, 0.3115], ["H", "2i", 0.2849, 0.4015, 0.7133], ["H", "2i", 0.4465, 0.7424, 0.3884], ["S", "2i", 0.3988, 0.7332, 0.8407], ["O", "2i", 0.1447, 0.548, 0.4257], ["O", "2i", 0.1429, 0.4264, 0.057], ["O", "2i", 0.1485, 0.9232, 0.5297], ["O", "2i", 0.1734, 0.8109, 0.1617], ["O", "2i", 0.1711, 0.0432, 0.9342], ["O", "2i", 0.1837, 0.1978, 0.3065], ["O", "2i", 0.1778, 0.3115, 0.6941], ["O", "2i", 0.1898, 0.6929, 0.7969], ["O", "2i", 0.4629, 0.7371, 0.0182], ["O", "2i", 0.4674, 0.8957, 0.8028], ["O", "2i", 0.463, 0.6085, 0.743], ["O", "2i", 0.4859, 0.1475, 0.5997]], "relaxed_in": "r²SCAN+U (U = 1.7 eV on Mn)", "starting_structure": "a calculated one from the Materials Project"}, "values": {"mean_charges_e": {"Mn": 1.56, "H": 0.58, "S": 4.03, "O": -1.37}, "charges_of_unlike_sites_e": {"O1": -1.34, "O2": -1.34, "O3": -1.32, "O4": -1.35, "O5": -1.33, "O6": -1.34, "O7": -1.35, "O8": -1.46, "O9": -1.44, "O10": -1.45, "O11": -1.43, "O12": -1.32}, "mean_basin_volumes_Å3": {"Mn": 10.4, "H": 2.5, "S": 3.6, "O": 15.2}}, "ground_state": {"method": "r²SCAN+U", "program": "our DFT code", "energy_above_hull_meV_per_atom": 3, "magnetic_order": "antiferromagnetic"}, "run_times": {"this_property": ["Our DFT code, r²SCAN+U single point with Bader charges (104 atoms, 48 k-points, spin-polarised): 3.2 min on 32 vCPUs (AMD EPYC)."]}}